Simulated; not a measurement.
{"formula": "Hf2Co2Al", "space_group": "Immm", "property": "optical response and colour of a metal", "method": {"name": "r²SCAN", "program": "dft", "known_error": "In our tests on 21 metals, its reflectance near 633 nm missed the measured one by 4 percentage points in the median, but by 19 to 28 in copper, TiN and AuAl₂, and in an earlier test by 38 in VN."}, "notes": ["The spectrum is that of independent particles, without local fields or spin–orbit coupling. The free electrons' damping isn't calculated, but taken as 0.1 eV. The transitions between bands are smeared by 0.1 eV, and their lifetimes, which would smooth peaks and dips, are left out.", "A reflectance is a flat surface's at normal incidence, and the colour is that of its mirror reflection in daylight. They and ε are means over polarisations. The film is free-standing and has that mean ε, and the sunlight is AM1.5G. The sphere is far smaller than the wavelength, and a value for a range is a mean over photon energy.", "These are the figures of the magnetic order that is given, and can change much with that order. The plasma energy and colour can be far off if the moments are false.", "The lowest plasmon is taken as the first energy at which ε₁ rises through zero with an ε₂ under 2, or under 5 if that zero is sharp. The strongest peak of energy loss can lie far higher. Over 8 eV ε₁ often grazes zero, so the plasmon can be many eV wide, and another zero could have counted. Its energy hasn't been tested against measurement.", "The remaining notes are on the crystal's structure and ground state.", "r²SCAN puts the magnetic metals Cr, Fe and Co too low in energy beside many of their compounds, so one that has been made can seem unstable, most of all where that element is among its competing phases."], "caution": "The crystal's structure or ground state is in some doubt; see the notes after the results.", "values": {"unscreened_plasma_energy_of_free_electrons_eV": 3.67, "least_unscreened_plasma_energy_over_polarisations_eV": 2.56, "polarisation_of_plasmon_and_onset": "along a", "lowest_plasmon_eV": 17.58, "interband_onset_eV": null, "reflectance_percent": {"450 nm": 52, "550 nm": 54, "633 nm": 58, "650 nm": 58}, "permittivity_at_633_nm": {"ε1": -0.13, "ε2": 25}, "interband_ε2": {"0.5 eV": 68, "0.75 eV": 41, "1 eV": 36, "1.25 eV": 27, "1.5 eV": 24, "2 eV": 24, "3 eV": 15, "5 eV": 8.7}, "plasmonic_quality_−ε1/ε2_at_633_nm": 0.01, "colour_CIELAB": {"L*": 79, "a*": 2, "b*": 3, "C*": 4}, "sunlight_absorbed_by_an_opaque_piece_percent": 42, "daylight_through_a_10_nm_film_percent": 22, "width_of_hyperbolic_range_eV": 0.0, "absorption_of_a_small_sphere_in_water_um2_per_um3": {"400 to 700 nm": 14, "700 to 1350 nm": 4.8}, "mean_interband_ε2_from_800_to_2500_nm": 36}, "structure": {"cell": {"a": 4, "b": 5.192, "c": 7.449}, "sites": [["Hf", "4i", 0, 0, 0.2971], ["Co", "4g", 0, 0.2697, 0], ["Al", "2b", 0, 0.5, 0.5]], "relaxed_in": "r²SCAN", "starting_structure": "a calculated one from the Alexandria database"}, "ground_state": {"method": "r²SCAN", "program": "dft", "energy_above_hull_meV_per_atom": 83, "magnetic_order": "antiferromagnetic", "kind_of_order_is_decided_in_this_method": false}, "notes_on_the_results": {"notes": ["The free electrons' plasma energy is 3.67 eV (4.9 along a, 2.6 along b and 3.2 along c). The plasmon is given for light polarised along a, where the crystal conducts best. That polarisation's ε₁ first rises through zero at 1.52 eV, but with an ε₂ of 19 that is too damped to count as a plasmon. The lowest zero that is sharp, or has little loss, is the plasmon at 17.58 eV.", "Up to 8 eV, the mean ε₂ of the transitions between bands has a local peak of 8.0 at 6.2 eV. For light polarised along a, the ε₂ of the transitions between bands is already over 1 at 0.3 eV, the lowest energy that is looked at, so no onset is given. A clear window, in which it stays under 1 just above the plasmon, is looked for only where the plasmon lies under 5 eV.", "At 633 nm, by axis, ε is −2.6 + 18i along a, 5.4 + 31i along b and −3.3 + 25i along c. Depending on the polarisation, it reflects 55% along a, 58% along b and 60% along c, a contrast of 5 points.", "The absorption of a small sphere of it in water has no strong, clear peak between 0.5 and 5 eV, but rises to 60 μm² per μm³ by 5 eV. The sphere's plasmon needs ε₁ near −3.5 and a small ε₂.", "From 2.31 eV to 4.32 eV, ε₁ is negative for one polarisation and positive for another, and that is the widest of several such stretches. But to count as hyperbolic it has to be larger in size than ε₂ in both, and no such range is 0.05 eV wide. Within that stretch it comes nearest at 2.92 eV, where ε is −2.7 + 12i along a, −2.3 + 16i along b and 3.6 + 17i along c.", "The remaining notes are on the crystal's structure and ground state.", "The magnetic order is undecided, since the lowest states are too close to rank with confidence. DFT often gives a metal weak moments that the real one lacks, so this one's may not be real."]}, "run_times": {"this_property": ["r²SCAN single point with independent-particle optics (5 atoms, 1,152 k-points, 576-point k-mesh for the optics, 90 bands, k·p interpolation between the k-points, spin-polarised): 2.6 min on 4 vCPUs (AMD EPYC)."]}}